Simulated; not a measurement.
{"formula": "Sr2BiGaSe5", "space_group": "Cmc2_1", "property": "refractive index and optical absorption", "method": {"name": "r²SCAN+rVV10 by independent particles, moved to HSE06's gap, without excitons, local fields, phonons or spin–orbit coupling", "program": "dft", "known_error": "In our tests on 54 crystals with direct gaps over 1.2 eV, it missed the refractive index measured below the gap by 3% on average, while Abbe numbers were about a quarter too high, and absorption near the edge was often only half the measured."}, "notes": ["If p, d or f levels of Bi form a band edge, spin–orbit coupling mixes them, which can brighten a weak or forbidden transition, though not one that parity forbids, and can shrink the spread between polarisations.", "The onsets share the error of HSE06's gap. In our tests on 150 semiconductors to which it gave 1 to 4 eV, HSE06 missed the measured gap by 0.3 eV on average, and was up to about 1 eV too narrow in ionic ones."], "caution": "Some of these results are doubtful; see the notes after them.", "values": {"refractive_index_at_long_wavelengths": 2.77, "electronic_permittivity": 7.67, "refractive_index_at_589_nm": 3.14, "refractive_index_at_589_nm_by_polarisation": {"along a": 3.19, "along b": 3.08, "along c": 3.15}, "birefringence_at_long_wavelengths": 0.085, "birefringence_at_589_nm": 0.112, "abbe_number": null, "onset_of_direct_absorption_at_1_per_μm_eV": 2.14, "onset_above_band_gap_eV": 0.44, "onset_of_direct_absorption_at_10_per_μm_eV": 3.07, "direct_absorption_at_589_nm_per_μm": 0.77, "efficiency_of_an_ideal_solar_cell_0.5_μm_thick_by_direct_absorption_percent": 16.0}, "structure": {"cell": {"a": 4.112, "b": 18.497, "c": 12.893}, "sites": [["Sr", "4a", 0, 0.1138, 0], ["Sr", "4a", 0, 0.1237, 0.3557], ["Bi", "4a", 0, 0.2059, 0.6526], ["Ga", "4a", 0, 0.4455, 0.2597], ["Se", "4a", 0, 0.0331, 0.6555], ["Se", "4a", 0, 0.2874, 0.9982], ["Se", "4a", 0, 0.3199, 0.319], ["Se", "4a", 0, 0.3537, 0.6763], ["Se", "4a", 0, 0.4941, 0.9209]], "relaxed_in": "r²SCAN+rVV10", "starting_structure": "a calculated one from the Alexandria database"}, "ground_state": {"method": "r²SCAN+rVV10", "program": "dft", "energy_above_hull_meV_per_atom": 1, "magnetic_order": "none"}, "notes_on_the_results": {"notes": ["Every transition is moved up by 0.44 eV, which makes the least direct gap 1.97 eV, as in HSE06. The band gap in HSE06 is 1.70 eV, and without phonons nothing is absorbed between the two.", "The transition across r²SCAN+rVV10's least direct gap, at Γ, is weak: its Kane energy 2|p|²/m is 0.93 eV, as a mean over polarisations (0.00 along a, 2.8 along b and 0.00 along c). The first transition at that point whose mean Kane energy is 1 eV or more lies 0.18 eV higher.", "Some polarisation reaches 1 per μm at 2.00 eV, and at 2.21 eV all of them do, a spread of 0.21 eV. By axis, it is first reached at 2.21 eV along a, 2.00 eV along b and 2.16 eV along c.", "Up to 9 eV, the mean ε₂, smoothed by 0.1 eV, has a peak of 15 at 4.2 eV.", "Light of 589 nm lies above the direct gap, so the index there is the real part of a complex one, which we haven't tested and which can change fast with the wavelength. The mean index rises by 0.2613 from 656 to 486 nm, for an Abbe number of 8.2, which doesn't count, since the crystal absorbs at or near those wavelengths.", "Sunlight (AM1.5G) offers 22.4 mA/cm² above the band gap of 1.70 eV, of which a film 500 nm thick on a mirror, with no reflection at its front, absorbs 12.6 by direct transitions. With only the radiative loss of a perfect absorber with that gap, a film's efficiency would be 16.0%.", "Spin–orbit coupling, which is left out, narrows the least direct gap by 0.14 eV, and may move the onsets by as much.", "The remaining notes are on the crystal's structure and ground state.", "Spin–orbit coupling narrows the gap in r²SCAN+rVV10 little, if at all. In our tests on such compounds of Pb, Bi or Po, that gap was typically 20 to 30% narrower than HSE06's, which may itself be too wide."]}, "run_times": {"this_property": ["HSE06 single point with band energies (18 atoms, 60 k-points, bands at 2 k-points): 64 s on 32 vCPUs (AMD EPYC).", "r²SCAN+rVV10 single point with independent-particle optics (18 atoms, 40 k-points, 20-point k-mesh for the optics, 236 bands, k·p interpolation between the k-points): 2.5 min on 4 vCPUs (AMD EPYC).", "r²SCAN+rVV10 single point with independent-particle optics (18 atoms, 40 k-points, 1 k-point for the optics, 53 empty bands): 88 s on 4 vCPUs (AMD EPYC).", "Together these used 50 vCPU-minutes."]}}